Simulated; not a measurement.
{"formula": "GdOsRhSi2", "space_group": "I-4m2", "property": "magnetic ground state among collinear orders", "method": {"name": "r²SCAN", "program": "dft", "known_error": "On compounds whose moments are Gd's in our tests, it told rightly whether a magnet has a net moment or is an antiferromagnet in 74 of 88, and gave a net moment to 14 of the 68 antiferromagnets. Its competing phases and elements may have used any of our builds. Put on one zero, their energies agreed within 0.13 meV per atom in nine of ten, but about one magnetic run in fifty ended in another state."}, "notes": ["The moments are spins alone, and a site's is that within a sphere whose radius is about 0.4 of its atom's shortest bond.", "The values with spin–orbit coupling rest on a further run, with no atom moved and the spins started along c. All the others leave it out.", "r²SCAN can choose the wrong magnetic order in a metal."], "caution": "Some of these results are doubtful; see the notes after them.", "structure": {"cell": {"a": 4.127, "c": 9.787}, "sites": [["Gd", "2a", 0, 0, 0], ["Os", "2c", 0, 0.5, 0.25], ["Rh", "2d", 0, 0.5, 0.75], ["Si", "4e", 0, 0, 0.3719]], "relaxed_in": "r²SCAN", "starting_structure": "a calculated one from the Open Quantum Materials Database"}, "values": {"magnetic_order": "antiferromagnetic", "kind_of_order_is_decided_in_this_method": true, "net_moment_μB_per_formula_unit": 0.0, "site_moments_μB": {"Gd": [7.08, -7.08]}, "with_spin_orbit": {"sizes_of_spin_moments_μB": {"Gd": 7.06}}, "without_it_on_the_same_k_points": {"sizes_of_spin_moments_μB": {"Gd": 7.08}}, "list_of_orders": [{"order": "the ground state's order (spins opposed in half of the Gd–Gd pairs at 4.13 Å and half at 5.70 Å)", "energy_meV_per_magnetic_atom": -4.7}, {"order": "spins opposed in all of the Gd–Gd pairs at 4.13 Å and half at 5.70 Å", "energy_meV_per_magnetic_atom": -3.5}, {"order": "spins opposed in none of the Gd–Gd pairs at 4.13 Å and all at 5.70 Å", "energy_meV_per_magnetic_atom": -0.1}, {"order": "parallel spins", "energy_meV_per_magnetic_atom": 0}]}, "ground_state": {"method": "r²SCAN", "program": "dft", "energy_above_hull_meV_per_atom": 0}, "notes_on_the_results": {"notes": ["By their coarse meshes of k-points, the list's energies can be several meV off.", "Spins are opposed in half of the Gd–Gd pairs at 4.13 Å and in half at 5.70 Å. The spins form alternating (101) layers, 3.8 Å apart.", "This is the lowest state found from four collinear starts. The list's distances and energies, per Gd, are from rougher runs with fewer k-points, on the structure relaxed from parallel spins. With the two compared states relaxed and with the full k-points, this state lies 5.2 meV per Gd below parallel spins."]}}